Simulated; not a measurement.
{"formula": "Ti6Sn2C", "space_group": "Fm-3m", "property": "Bader charges", "method": {"name": "r²SCAN, with Bader's analysis of the density", "program": "our DFT code", "known_error": "In our tests on over 100 crystals, our DFT code's and VASP's mean charges of an element differed by 0.01 e in the median, and by about 0.3 e at most, in perchlorates, where our DFT code's match a calculation with all the electrons."}, "notes": ["A Bader charge is not an oxidation state: in a salt it's usually smaller, and in an alloy it also counts how the atoms share the space.", "Our own script averages the atoms' charges, and gives any maximum of the density on a bond between two like atoms of a non-metal or metalloid to those atoms.", "Electrons between the atoms, as in an electride, count as an atom's unless the density has a maximum there.", "The values leave out spin–orbit coupling."], "caution": "The crystal's structure or ground state is in some doubt; see the notes after the results.", "structure": {"cell": {"a": 8.368}, "sites": [["Ti", "24e", 0.256, 0, 0], ["Sn", "8c", 0.25, 0.25, 0.25], ["C", "4a", 0, 0, 0]], "relaxed_in": "r²SCAN", "starting_structure": "a calculated one from the Alexandria database"}, "values": {"mean_charges_e": {"Ti": 0.95, "Sn": -1.72, "C": -2.23}, "mean_basin_volumes_Å3": {"Ti": 12.5, "Sn": 28.7, "C": 14.0}}, "ground_state": {"method": "r²SCAN", "program": "our DFT code", "energy_above_hull_meV_per_atom": 28, "magnetic_order": "none"}, "notes_on_the_results": {"notes": ["The remaining notes are on the crystal's structure and ground state.", "Another structure of this formula, one built by analogy with a form of Ti₆Sn₂N, in space group P-3m1, lies 21 meV per atom below the crystal."]}, "run_times": {"this_property": ["Our DFT code, r²SCAN single point with Bader charges (9 atoms, 9×9×9 k-mesh): 14 s on 4 vCPUs (AMD EPYC)."]}}